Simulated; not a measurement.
{"formula": "LiThF5", "space_group": "I4_1/a", "property": "Bader charges", "method": {"name": "r²SCAN, with Bader's analysis of the density", "program": "our DFT code", "known_error": "In our tests on over 100 crystals, our DFT code's and VASP's mean charges of an element differed by 0.01 e in the median, and by about 0.3 e at most, in perchlorates, where our DFT code's match a calculation with all the electrons."}, "notes": ["Sites are numbered by element in the order of the structure's list, and are given only where an element's atoms differ by 0.05 e or more.", "A Bader charge is not an oxidation state: in a salt it's usually smaller, and in an alloy it also counts how the atoms share the space.", "Our own script averages the atoms' charges, and gives any maximum of the density on a bond between two like atoms of a non-metal or metalloid to those atoms.", "The values leave out spin–orbit coupling.", "The remaining notes are on the crystal's structure and ground state.", "The gap of a halide in r²SCAN is typically 25 to 35% too narrow, by our tests.", "With spin–orbit coupling a gap in r²SCAN is usually too narrow, so it needn't be nearer the real one than the gap without."], "caution": "The crystal's structure or ground state is in some doubt; see the notes after the results.", "values": {"mean_charges_e": {"Li": 0.92, "Th": 3.08, "F": -0.8}, "charges_of_unlike_sites_e": {"F1": -0.81, "F2": -0.84, "F3": -0.79, "F4": -0.79, "F5": -0.77}, "mean_basin_volumes_Å3": {"Li": 3.0, "Th": 16.2, "F": 14.1}}, "structure": {"origin_choice": 2, "cell": {"a": 15.12, "c": 6.59}, "sites": [["Li", "16f", 0.0593, 0.1704, 0.274], ["Th", "16f", 0.0605, 0.0564, 0.75], ["F", "16f", 0.0377, 0.0533, 0.3755], ["F", "16f", 0.0498, 0.1731, 0.9822], ["F", "16f", 0.0657, 0.3564, 0.6747], ["F", "16f", 0.0691, 0.4535, 0.9925], ["F", "16f", 0.1572, 0.4524, 0.3846]], "relaxed_in": "r²SCAN", "starting_structure": "a calculated one from the Materials Project"}, "ground_state": {"method": "r²SCAN", "program": "our DFT code", "energy_above_hull_meV_per_atom": 0, "magnetic_order": "none"}, "notes_on_the_results": {"notes": ["The basins leave out 5% of the cell, where the density is under 0.001 electrons per bohr³.", "The remaining notes are on the crystal's structure and ground state.", "The ground state's band edges weren't searched for again with spin–orbit coupling, so its gap with that may be too wide."]}, "run_times": {"this_property": ["Our DFT code, r²SCAN single point with Bader charges (56 atoms, 48 k-points): 26 s on 16 vCPUs (AMD EPYC)."]}}